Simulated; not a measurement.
{"step": "O–H → H on another O, sought towards the channel's middle, in a cell of charge +1", "site": "one of the stack's own O atoms", "place": "3.0 Å into the amorphous SiO₂ from interface 2, amorphous InGaZnO₄ over amorphous SiO₂", "stack": "amorphous SiO₂ on amorphous InGaZnO₄", "series": ["a proton's hop in amorphous SiO₂, towards the channel's middle, in a stack of amorphous SiO₂ on amorphous InGaZnO₄, by its depth at interface 2, amorphous InGaZnO₄ over amorphous SiO₂"], "model": "The clean cell has 245 atoms and is 11.0 × 11.0 Å in the plane. It repeats 14 Å of amorphous InGaZnO₄ and 12 Å of amorphous SiO₂, with no vacuum. The periodic stack has 14 Å of amorphous InGaZnO₄ and 12 Å of amorphous SiO₂, with two abrupt interfaces and no hydrogen. Both glasses were melted and quenched together, with walls to keep their cations from mixing, on the learned potential NEP89, and then annealed on the learned potential PET-MAD, while a restraint kept the layers from polarising along the normal. This one was chosen from 8 that r²SCAN relaxed, by their energies, gaps, built-in fields and odd coordinations. r²SCAN aged it by keeping whichever of 644 local disturbances lowered it, and relaxed its atoms and its period at a fixed area. The disorder of so small a cell leaves a built-in field of about 0.6 V/nm in the amorphous SiO₂, in r²SCAN. It is one model of many possible local structures.", "method": "Plane-wave PAW DFT in our DFT code, with waves that fade out about a cutoff of 510 eV and end at 561, the one k-point (¼, ¼, ¼) and 0.01 eV of Gaussian smearing. A model of springs sketched routes for this step, with its possible partners and the sides from which they meet. A learned potential followed those, and proposed 4 routes. The meta-GGA r²SCAN took a single point at each one's top, and relaxed the ends of the lowest 2, with all atoms free in a fixed lattice. It ran a climbing-image nudged elastic band of five inner images on 2 of them, and the one with about the lowest top is given, with a preference for the named bonds and for low ends. The screened hybrid HSE06 then relaxed that route's ends and band again. The values in the double range-separated hybrid HISS are single points on HSE06's structures. A charge's periodic images are removed by this study's own solution of Komsa and Pasquarello's model for layered dielectrics. A band edge is the bulk's in the same functional, lined up by the potential in its layer. Every functional's start, top and end were solved with a search for lower electronic states. This is one step at one site of one model, and another mechanism can be lower. The energies have no vibrations, tunnelling or temperature.", "known_errors": "Against 10 measured activation energies of H₂'s reaction with dangling bonds and of the H's loss, with zero-point terms, HSE06 was 0.35 eV off on average (16% of their size). That missed our marks, but beat predicting no change between like cases. The others' mean misses were: HISS 0.36 eV (17%), r²SCAN 0.39 eV (18%). At the Si and Ge of a channel, its barriers counted from H₂ in the gas were on average 0.33 eV too low (21%), and its energies to free an H atom 0.48 eV too high (18%). Some of the measured barriers count from H₂ dissolved in the oxide, which could move that first error by 0.1 eV (6%) either way. Those are all in Si, SiGe, SiC or SiO₂, and no other material's, passivant's or step's energy was checked. In 162 cases drawn at random, a wider search from another seed found a top over 0.1 eV lower in r²SCAN for 11, by up to 1.05 eV (65% of its barrier). In 124 cases, VASP's r²SCAN barrier on the same structures differed by 0.01 eV on average (0.9%).", "conventions": "The reaction energy is the end's less the start's. Each is this route's own local minimum, with the reactants or the products side by side, and their lowest form can lie well under it. Atoms keep their numbers in the clean stack, but for added ones and the site's own H, which follow those, and z runs across the layers. Each near atom is given in one periodic image, so a bond may cross the cell's edge. An IAO charge is an atom's charge in our DFT code's intrinsic atomic orbitals. This thin cell's gap is wider than the bulk's, so it can hold a carrier on atoms that it would leave in a thick layer.", "bonds_in_HSE06": {"broken": ["O120–H246"], "formed": ["O180–H246"]}, "barrier_eV": {"HSE06": 0.12, "HISS": 0.19, "r²SCAN": 0.12}, "reverse_barrier_eV": {"HSE06": 0.33, "HISS": 0.39, "r²SCAN": 0.29}, "reaction_energy_eV": {"HSE06": -0.21, "HISS": -0.2, "r²SCAN": -0.18}, "agreement_of_the_functionals": {"spread_of_the_barrier": "0.07 eV, or 58% of HSE06's barrier", "all_give_the_reaction_energy_one_sign": true}, "paths": {"HSE06": {"distance_along_it_angstrom": [0.0, 0.33, 0.7, 0.94, 1.15, 1.41, 1.64], "uncorrected_energy_eV": [0.0, 0.02, 0.12, -0.04, -0.14, -0.18, -0.19], "lengths_angstrom": {"O120–H246": [0.99, 1.01, 1.17, 1.45, 1.63, 1.76, 1.8], "O180–H246": [1.88, 1.72, 1.3, 1.06, 1.01, 0.99, 0.99]}}, "r²SCAN": {"distance_along_it_angstrom": [0.0, 0.37, 0.72, 0.94, 1.17, 1.43, 1.63], "uncorrected_energy_eV": [0.0, 0.02, 0.12, -0.01, -0.12, -0.15, -0.16], "lengths_angstrom": {"O120–H246": [0.99, 1.01, 1.18, 1.43, 1.65, 1.77, 1.81], "O180–H246": [1.91, 1.71, 1.3, 1.08, 1.01, 1.0, 1.0]}}}, "hydrogen's_vibrations_in_r²SCAN": {"moving_atoms_with_all_others_held": ["H246"], "harmonic_modes_per_cm": {"start": [697, 1252, 3166], "top": ["488i", 1276, 1580], "end": [904, 1239, 3077]}, "zero_point_energy_to_add_eV": {"barrier": {"H": -0.14, "D": -0.099}, "reverse_barrier": {"H": -0.147, "D": -0.104}, "reaction_energy": {"H": 0.007, "D": 0.005}}}, "rates": {"about": "Estimates as (kT/h) exp(−barrier/kT), with any zero-point term above, and with no entropy or tunnelling. They are for atoms that already lie as at that end, so the supply of a reactant isn't in them. A barrier under 0.15 eV has none, nor has a path with no top between its ends, or an end that is held or that lies over a dip. The isotope ratio is from the harmonic partition functions of the modes above. An error of 0.1 eV is a factor of 18 at 125 °C, and of 6 at 400 °C.", "reverse at 125 °C": {"log10_per_second": {"HSE06": 10.6, "HISS": 9.8}, "spread_in_decades": 0.8, "rate_over_that_with_D_for_every_moving_H": 3.7}, "reverse at 400 °C": {"log10_per_second": {"HSE06": 11.8, "HISS": 11.3}, "spread_in_decades": 0.5, "rate_over_that_with_D_for_every_moving_H": 2.3}}, "electrons_in_HSE06": {"gap of amorphous InGaZnO₄, eV": 2.62, "start": {"iao_charges": {"H246": 0.4, "O120": -0.74, "O180": -0.89}}, "top": {"iao_charges": {"H246": 0.37, "O120": -0.8, "O180": -0.84}}, "end": {"iao_charges": {"H246": 0.39, "O120": -0.91, "O180": -0.77}}}, "ends_in_HSE06": {"start": [{"atom": "H246", "bonds_angstrom": {"O120": 0.989}}, {"atom": "O120", "bonds_angstrom": {"H246": 0.989, "Si160": 1.795, "Si145": 1.802}, "bond_angles_degrees": [102.5, 110.3, 132.7]}, {"atom": "O180", "bonds_angstrom": {"Si170": 1.677, "In39": 2.179, "In34": 2.37}, "bond_angles_degrees": [91.9, 126.2, 136.8]}], "end": [{"atom": "H246", "bonds_angstrom": {"O180": 0.991}}, {"atom": "O120", "bonds_angstrom": {"Si160": 1.663, "Si145": 1.678}, "bond_angles_degrees": [134.7]}, {"atom": "O180", "bonds_angstrom": {"H246": 0.991, "Si170": 1.768, "In39": 2.354}, "bond_angles_degrees": [100.0, 101.0, 140.7]}]}, "near_atoms_in_HSE06_angstrom": {"start": {"H246": [0.18, -0.15, -0.31], "O120": [-0.05, -0.69, -1.11], "O180": [-0.12, 0.71, 1.33], "Si160": [-1.66, -1.35, -0.66], "O124": [-2.19, 0.0, 0.04], "Si170": [-1.71, 1.17, 1.08], "Si145": [0.58, 0.08, -2.61], "In39": [0.95, -0.63, 2.68], "In34": [1.79, 2.08, 1.03], "O239": [2.05, 0.51, -2.23], "O91": [-0.41, 1.31, -2.83], "O217": [-1.55, -2.67, 0.23], "O94": [-1.6, 2.68, 0.49], "O199": [3.09, 0.47, 0.19], "O126": [-2.36, -1.7, -2.02], "O92": [2.16, 1.06, 2.83], "O198": [-2.84, 1.04, 2.26], "O139": [0.62, -1.09, -3.67], "O132": [1.31, -3.53, -0.07], "O103": [0.36, 3.89, 1.7], "O110": [0.5, -3.41, -2.54]}, "top, those over 0.1 Å from the start": {"H246": [0.0, 0.0, 0.0], "O120": [-0.09, -0.63, -0.98], "O180": [-0.16, 0.6, 1.14], "O124": [-2.31, 0.0, -0.02], "Si170": [-1.79, 1.15, 1.01], "Si145": [0.54, 0.07, -2.46], "O139": [0.58, -1.07, -3.57]}, "end, those over 0.1 Å from the start": {"H246": [0.01, 0.17, 0.44], "O180": [-0.18, 0.64, 1.29], "Si160": [-1.58, -1.34, -0.71], "Si170": [-1.84, 1.18, 1.01], "Si145": [0.55, 0.02, -2.48], "In39": [1.09, -0.69, 2.77], "In34": [1.97, 2.12, 1.01], "O126": [-2.44, -1.77, -1.97]}}, "other_routes_in_r²SCAN": ["Its top lies 0.18 eV under the given one's, and in it O132–H246 also forms and O217–H246 doesn't change as named."], "run_times": ["r²SCAN relaxation in our DFT code (245 atoms): 102 s on 16 vCPUs (AMD EPYC).", "r²SCAN single point with a search for lower states in our DFT code, 4 runs (245 to 246 atoms): 112 to 126 s each on 16 vCPUs (AMD EPYC).", "sketches of the reaction's routes from a model of springs: 3 s on 2 vCPUs (AMD EPYC).", "searches for saddles and their ends with a learned potential, and not DFT (246 atoms): 40 s on one shared H100.", "r²SCAN single point in our DFT code, 4 runs (246 atoms): 34 to 51 s each on 16 vCPUs (AMD EPYC).", "r²SCAN relaxation of a reaction's end in our DFT code, 4 runs (246 atoms): 81 to 146 s each on 16 vCPUs (AMD EPYC).", "r²SCAN elastic band in our DFT code, 2 runs (246 atoms): 549 to 596 s each on 16 vCPUs (AMD EPYC).", "HSE06 relaxation in our DFT code (245 atoms): 22 s on one H200.", "HSE06 single point with a search for lower states in our DFT code, 2 runs (245 to 246 atoms): 38 to 39 s each on one H200.", "HSE06 relaxation of a reaction's end in our DFT code, 2 runs (246 atoms): 15 to 24 s each on one H200.", "HSE06 elastic band in our DFT code (246 atoms): 80 s on one H200.", "HSE06 single point with a search for lower states in our DFT code, 2 runs (246 atoms): 40 to 42 s each on one H100.", "HISS single point with a search for lower states in our DFT code, 4 runs (245 to 246 atoms): 49 to 61 s each on one H200.", "r²SCAN displacements of hydrogen in our DFT code, 3 runs (246 atoms): 154 to 177 s each on 16 vCPUs (AMD EPYC)."]}